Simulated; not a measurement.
{"formula": "CaAlSi2", "space_group": "P-3m1", "property": "plasma frequency and Fermi velocity", "method": {"name": "r²SCAN", "program": "The DFT code and BoltzTraP2 26.3.1", "known_error": "In our tests on 28 metals, its plasma frequencies missed the measured ones by 13% in the median and were mostly too high, most of all in the magnets Fe and FeSn, at 1.7 and 2.6 times the measured."}, "notes": ["BoltzTraP2 interpolated the bands from 162 irreducible k-points. The sums over the Fermi surface are at 300 K, without spin–orbit coupling. The plasma frequency is Drude's, unscreened. All electrons are taken to have one mean free path λ, which isn't calculated. Correlations that make electrons heavier are left out."], "structure": {"cell": {"a": 4.055, "c": 11.838}, "sites": [["Ca", "2c", 0, 0, 0.1983], ["Al", "2d", "1/3", "2/3", 0.4235], ["Si", "2d", "1/3", "2/3", 0.0315], ["Si", "2d", "1/3", "2/3", 0.6421]], "relaxed_in": "r²SCAN", "starting_structure": "a calculated one, made by putting other elements into a structure from the Materials Project or the Crystallography Open Database and relaxing it with the learned potential PET-OMat"}, "values": {"plasma_frequency_eV": 2.64, "rms_fermi_velocity_1e5_m_per_s": 5.97, "resistivity_times_mean_free_path_1e-16_ohm_m2": 44.8, "lowest_plasma_frequency_eV": 1.57, "highest_plasma_frequency_eV": 3.03, "resistivity_times_mean_free_path_along_best_axis_1e-16_ohm_m2": 35.7, "resistivity_times_mean_free_path_along_worst_axis_1e-16_ohm_m2": 92.1}, "ground_state": {"method": "r²SCAN", "program": "dft", "energy_above_hull_meV_per_atom": 25, "magnetic_order": "none"}, "notes_on_the_results": {"notes": ["The plasma frequency is 3.03 eV in the ab plane and 1.57 along c, with a root mean square of 2.64. On their own k-mesh, these sums have 0.16 states per eV and atom at the Fermi level.", "The resistivity times λ is 35.7 × 10⁻¹⁶ Ω m² in the ab plane and 92.1 along c, with a harmonic mean of 44.8."]}, "run_times": {"this_property": ["r²SCAN single point with band energies (8 atoms, 400 k-points, bands at 69 k-points): 13 s on 4 vCPUs (AMD EPYC).", "r²SCAN single point with band energies, 2 runs (8 atoms, 400 k-points): 5 s (bands at 162 k-points) and 9 s (bands at 320 k-points) on 16 vCPUs (AMD EPYC).", "BoltzTraP2, band interpolation and Boltzmann transport, 2 runs (8 atoms, 5 bands): 6 s (69 irreducible k-points) and 7 s (162 irreducible k-points) on 4 vCPUs (AMD EPYC).", "Together these used 5.5 vCPU-minutes."]}}